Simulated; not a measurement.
{"step": "CH3CH(CH3)N* → CH3C(CH3)N* + H*", "face": "θ-CuAl₂(001)", "about": "Part of a network of reactions for the thermal atomic layer deposition of CuAl2 on itself. The slab was cut from the crystal at rev-vdW-DF2's lattice (a = 6.044, c = 4.870 Å), and is 7.1 Å thick, with its lowest 55% of atoms held and Al outermost. In rev-vdW-DF2 it had the lowest surface energy of 29 endings of 9 low-index faces that aren't polar, each in its smallest cell, at chemical potentials midway between those of the film's equilibria with its two neighbouring solids. In rev-vdW-DF2's tests of this slab with Cl, CO and an adatom, a finer k-mesh than the energies' moved an energy of adsorption by up to 0.07 eV (5.8%), a wider cell (where the site was the same) by 0.02 eV (1.8%), and more held layers by 0.10 eV (8.0%), where the percentages are of those energies' mean size. The film is taken to be this form of the crystal, though it may grow in another, or be amorphous.", "method": "Plane-wave PAW DFT in our DFT code. rev-vdW-DF2 made the structures and vibrations, from starts that learned potentials proposed, and r²SCAN+rVV10, optB88-vdW and RPBE are single points on those structures. optB88-vdW is close kin to rev-vdW-DF2, so their agreement shows little, and RPBE has no dispersion, so it binds large fragments too weakly. A star marks what is adsorbed. Each fragment is alone in its cell on a clean face, where a film that grows is crowded and rough. Energies are electronic, with no zero-point energy unless they say so. The slab is Al64Cu24, with its lowest 48 atoms held, in a cell of 1.46 nm² by 25 Å, with a dipole correction. Its k-mesh is 3×3 for structures and 3×3 for energies, which are extrapolated from a Gaussian smearing of 0.2 eV. Each energy had a search for lower electronic states. rev-vdW-DF2's also tested for a magnet, and the other methods have spin only where it found one. Wavenumbers are with the slab held still, so by the reduced mass the stretch of a bond to one of its atoms is too low, by up to about half where that atom is much the lighter. Reactants and products are each at their lowest found, and apart, from runs that aren't among those timed here. Atoms count as bonded within 1.22 times the sum of their covalent radii plus 0.1 Å, and hollows of different stacking aren't told apart.", "search": "The learned potential PET-MAD began 18 scans and 40 guesses with the bonds half made, and refined the lowest, which it also tried at 24 other places. Another learned potential climbed from 32 copies of the lowest tops. DFT tried 2 of the lowest paths, and a lower one may exist. Moves between sites and conformers are taken to be faster than the step. One calculator jumped between all these structures, which is the likely cause of any warning on its trajectory's energy.", "known_errors": ["Against 15 barriers of small molecules on Ru, Rh, Ir and NiAl, derived from measurements (three are those of functionals that match molecular beams, one of them RPBE), the mean absolute error was 0.41 eV (46% of the mean size) in rev-vdW-DF2, 0.50 (55%) in r²SCAN+rVV10, 0.35 (39%) in optB88-vdW and 0.16 (18%) in RPBE. On average rev-vdW-DF2 put the 7 from the gas 0.56 eV (77%) too low, the 5 splittings on the surface 0.29 eV (31%) too low and the 3 recombinations 0.28 eV (22%) too high. In rev-vdW-DF2, 29 differences between them of over 0.2 eV (0.87 on average) were 58% off, and 86% had the right sign. So rev-vdW-DF2 missed our pass mark (0.2 eV and 25%, with differences under 50% off and 85% right in sign). RPBE met it. Trends between faces are barely tested. No measured case had a halogen, a precursor or a large ligand, or was on Mo or a silicide.", "A random 162 steps were searched again on PET-MAD alone, about three times as hard and from another seed. In rev-vdW-DF2 its top was over 0.1 eV lower (about 14% of a typical barrier) in 24, and that much higher in 11. Only 10 of the lower ones were converged saddles that lead to the products, and those were at most 0.5 eV lower.", "As a test of the program alone, VASP made r²SCAN+rVV10 single points on the same structures for 1099 steps of smaller fragments without spin. Its barriers differed from our DFT code's by a mean 0.004 eV (0.6% of their mean size), and by at most 0.03."], "outcome": "The top is a saddle that was converged on DFT's forces, with a negative curvature along its mode. DFT relaxations from its two sides gave the structures before and after it. Those could stop at 0.05 eV/Å, so either may be a shelf and no true minimum.", "top_above_the_reactants_eV": {"rev-vdW-DF2": 1.02, "r²SCAN+rVV10": 1.01, "optB88-vdW": 1.02, "RPBE": 1.08, "range": "0.07 eV, 7% of their mean size (0.01 eV without RPBE)"}, "reaction_energy_eV": {"rev-vdW-DF2": 0.84, "r²SCAN+rVV10": 0.99, "optB88-vdW": 0.78, "RPBE": 0.93, "range": "0.21 eV, 24% of their mean size (0.21 eV without RPBE)", "signs": "agree"}, "rates": {"about": "By transition-state theory, at kT/h over the highest in free energy of the top and the two sides, with no tunnelling, diffusion or count of equivalent paths. Where two fragments meet, a constant is per site, and is to be multiplied by both coverages. The adsorbate's atoms vibrate harmonically on a rigid slab, with imaginary modes and those under 50 cm⁻¹ raised to that, which understates the entropy of what is loosely bound.", "°C": [200, 300, 400], "forward": {"rev-vdW-DF2_zero_point_change_to_the_top_eV": -0.17, "rev-vdW-DF2_prefactor_over_the_top_at_300_°C_per_s": "4.4e+12", "log10_rate_constant_per_s": {"rev-vdW-DF2": [3.5, 5.2, 6.4], "r²SCAN+rVV10": [3.6, 5.3, 6.4], "optB88-vdW": [3.5, 5.1, 6.3], "RPBE": [2.9, 4.6, 5.9], "range": [0.7, 0.7, 0.5], "range_without_RPBE": [0.1, 0.2, 0.1]}}, "backward": {"rev-vdW-DF2_zero_point_change_to_the_top_eV": 0.01, "rev-vdW-DF2_prefactor_over_the_top_at_300_°C_per_s": "1.4e+13", "log10_rate_constant_per_s": {"rev-vdW-DF2": [11.1, 11.4, 11.7], "r²SCAN+rVV10": [12.8, 12.9, 12.9], "optB88-vdW": [10.4, 10.9, 11.3], "RPBE": [11.4, 11.7, 11.9], "range": [2.4, 2.0, 1.6], "range_without_RPBE": [2.4, 2.0, 1.6]}}}, "in_rev-vdW-DF2": {"apart": {"CH3CH(CH3)N*": "N to 3 Al", "CH3C(CH3)N*": "C to 1 Al; N to 2 Al", "H*": "H to 1 Al"}, "along_the_path": {"before": {"eV_against_the_top_on_the_structures_mesh": -1.02, "parting_C5–H6_Å": 1.11, "bonded": "N to 3 Al"}, "top": {"eV_against_the_top_on_the_structures_mesh": 0.0, "parting_C5–H6_Å": 1.85, "bonded": "H to 1 Al; N to 2 Al"}, "after": {"eV_against_the_top_on_the_structures_mesh": -0.13, "parting_C5–H6_Å": 2.77, "bonded": "H to 1 Al; N to 2 Al"}}, "at_the_top": {"bonds_to_the_slab_Å": {"H6–Al(s)": [1.67], "N11–Al(s)": [1.9, 1.9]}, "own_bonds_Å": {"C1–C5": 1.51, "C5–C7": 1.51, "C5–N11": 1.33}, "bader_charge_e": -1.7, "bader_charges_e": {"C1": 0.02, "C5": 0.58, "C7": 0.02, "N11": -1.8}, "work_function_eV": {"clean": 4.06, "with_it": 3.65}, "largest_move_of_a_slab_atom_Å": 0.25, "wavenumbers_cm-1": "359i 89 115 117 175 184 236 282 286 453 609 650 652 838 893 953 1024 1055 1217 1339 1350 1372 1404 1417 1418 1443 1540 2907 2912 2969 2970 3026 3032", "structure_Å": "C1 0.00 0.00 3.14; H2 0.79 0.55 3.69; H3 0.49 -0.73 2.48; H4 -0.61 -0.54 3.87; C5 -0.81 1.00 2.36; H6 -2.06 -0.25 1.83; C7 -1.81 1.81 3.14; H8 -2.35 1.20 3.87; H9 -1.26 2.60 3.69; H10 -2.54 2.30 2.48; N11 -0.35 1.46 1.20; Al(s) -2.45 -0.64 0.25; Al(s) 0.72 0.46 -0.01; Al(s) -1.34 2.53 -0.01"}}, "run_times": ["a search for a fragment's poses with the learned potential PET-MAD (99 atoms): 644 s on 16 vCPUs (AMD EPYC).", "a search for a step's saddles with the learned potential PET-MAD (99 atoms): 657 s on 16 vCPUs (AMD EPYC).", "rev-vdW-DF2 search for a saddle and its ends in our DFT code, with the learned potential PET-MAD choosing the steps (99 atoms): 1,376 s on 16 vCPUs (AMD EPYC).", "rev-vdW-DF2 relaxation of a slab in our DFT code (88 atoms): 45 s on 16 vCPUs (AMD EPYC).", "rev-vdW-DF2 single point on a slab in our DFT code, with a search for lower electronic states, 3 runs (88 to 99 atoms): 29 to 836 s each on 16 vCPUs (AMD EPYC, Intel Xeon).", "r²SCAN+rVV10 single point on a slab in our DFT code, with a search for lower electronic states, 2 runs (88 to 99 atoms): 112 to 181 s each on 16 vCPUs (AMD EPYC).", "optB88-vdW single point on a slab in our DFT code, with a search for lower electronic states, 2 runs (88 to 99 atoms): 32 to 87 s each on 16 vCPUs (AMD EPYC, Intel Xeon).", "RPBE single point on a slab in our DFT code, with a search for lower electronic states, 2 runs (88 to 99 atoms): 34 to 59 s each on 16 vCPUs (AMD EPYC, Intel Xeon).", "searches for saddles and their ends with a learned potential, and not DFT (99 atoms): 15 s on one shared H100.", "rev-vdW-DF2 force constants of an adsorbate by finite differences in our DFT code, 2 runs (99 atoms): 1,640 to 3,245 s each on 16 vCPUs (Intel Xeon)."]}